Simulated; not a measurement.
{"formula": "BaTiS3", "space_group": "P2_1/m", "property": "effective masses", "method": {"name": "r²SCAN+rVV10 without spin–orbit coupling or phonons, as the bare bands' conductivity masses, averaged over each edge's carriers at 300 K", "program": "The DFT code and BoltzTraP2 26.3.1", "known_error": "In our tests against HSE06 with spin–orbit coupling, r²SCAN's mean masses were 8% off for the electrons of 12 semiconductors and 13% off for the holes of nine, which were mostly too light."}, "notes": ["A carrier's mass is the harmonic mean over directions.", "The distance to the next band is the least at one k-point, among the states within 0.1 eV of the edge.", "Coordinates of k are in the reciprocal axes of the conventional cell.", "The remaining notes are on the crystal's structure and ground state.", "The gap in r²SCAN+rVV10 is typically 20 to 30% too narrow, by our tests."], "caution": "The crystal's structure or ground state is in some doubt; see the notes after the results.", "structure": {"cell": {"a": 6.195, "b": 6.494, "c": 6.13, "beta": 100.67}, "sites": [["Ba", "2e", 0.1512, 0.25, 0.3205], ["Ti", "2e", 0.5795, 0.25, 0.9421], ["S", "2e", 0.8876, 0.25, 0.8094], ["S", "4f", 0.3661, 0.5117, 0.7479]], "relaxed_in": "r²SCAN+rVV10", "starting_structure": "a calculated one from the Alexandria database"}, "values": {"electron_mass_mₑ": 0.94, "electron_masses_by_direction_mₑ": {"along b": 0.35, "along [10−1]": 5.6, "at 2° from [101]": 8.0}, "electron_density_of_states_mass_mₑ": 2.3, "effective_density_of_conduction_states_at_300_K_per_cm3": 8.9e+19, "conduction_bottom_at": "zone-boundary point k = (0, 0, 0.5)", "distance_to_the_next_conduction_band_eV": 0.54, "hole_mass_mₑ": 0.78, "hole_masses_by_direction_mₑ": {"along b": 0.41, "at 8° from a": 0.94, "at 8° from the normal to the ab plane": 2.8}, "hole_density_of_states_mass_mₑ": 1.5, "effective_density_of_valence_states_at_300_K_per_cm3": 4.6e+19, "valence_top_at": "near k = (0.35, 0, −0.5)", "distance_to_the_next_valence_band_eV": 0.19}, "ground_state": {"method": "r²SCAN+rVV10", "program": "dft", "energy_above_hull_meV_per_atom": 37, "magnetic_order": "none"}, "notes_on_the_results": {"notes": ["The remaining notes are on the crystal's structure and ground state.", "The crystal lies 37 meV per atom above another structure of this formula, one from Alexandria in space group Cc.", "Another structure of this formula, one from the Materials Project in space group P6_3/mmc, lies 26 meV per atom below the crystal."]}, "run_times": {"this_property": ["r²SCAN+rVV10 single point with band energies, 6 runs (10 atoms, 36 k-points): from 7 s (bands at 68 k-points) to 13 s (bands at 320 k-points) on 16 vCPUs (AMD EPYC), summing to 60 s.", "r²SCAN+rVV10 single point with band energies (10 atoms, 36 k-points, bands at 1 k-point): 7 s on 4 vCPUs (AMD EPYC).", "BoltzTraP2, band interpolation and Boltzmann transport (10 atoms, 4 bands, 622 irreducible k-points): 46 s on 4 vCPUs (AMD EPYC).", "Together these used 20 vCPU-minutes."]}}